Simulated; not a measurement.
{"material": "amorphous Ge₅₀Sn₁₂Te₃₈", "nominal_atomic_percent": {"Ge": 50.0, "Sn": 12.0, "Te": 38.0}, "how_its_cells_were_made": "A learned potential (a NEP) cooled 6 melts of about 100 atoms (starting temperature 1200 K) at 0.7 K/ps, under 0.3 GPa, and another, PET-MAD, annealed them. VASP, in r²SCAN+rVV10 without spin, then relaxed each glass's atoms and volume at 0 K. The melts were cooled under a load, which was chosen to bring six trial glasses near their measured densities. So fast a quench leaves more disorder than a real glass has, and the composition may really crystallise or unmix.", "cell": "Number 1 of 6. One cell's values scatter about the glass's.", "atoms_in_the_cell": {"Ge": 50, "Sn": 12, "Te": 38}, "structure": {"method": "A learned potential's quench, last relaxed in r²SCAN+rVV10 by our DFT code.", "cubic_cell_side_angstrom": 14.335, "positions_angstrom": {"Ge": [[8.05, 4.13, 10.02], [0.2, 2.5, 11.37], [2.05, 14.23, 1.87], [5.38, 11.34, 11.95], [5.55, 8.62, 2.62], [9.02, 13.31, 4.18], [10.92, 13.39, 11.84], [0.12, 3.41, 7.28], [6.36, 12.38, 1.36], [10.87, 9.07, 4.56], [3.36, 0.47, 5.82], [4.09, 9.02, 0.67], [0.99, 9.72, 5.48], [2.11, 5.72, 12.45], [0.14, 0.23, 12.4], [3.75, 1.65, 1.57], [6.35, 0.83, 11.39], [7.77, 10.65, 12.22], [3.34, 1.81, 13.52], [0.73, 6.09, 10.32], [3.62, 4.0, 2.6], [7.43, 1.77, 9.35], [4.63, 11.3, 14.29], [10.58, 12.26, 13.98], [4.59, 13.47, 10.95], [10.3, 7.11, 7.6], [3.91, 4.05, 10.49], [6.87, 6.64, 5.85], [6.65, 3.71, 13.89], [8.05, 0.44, 13.15], [2.06, 13.36, 4.2], [6.85, 10.68, 3.15], [10.65, 0.52, 3.03], [0.61, 8.43, 3.41], [5.88, 0.43, 2.03], [12.31, 6.15, 2.36], [1.56, 3.42, 13.18], [8.29, 4.94, 12.49], [2.59, 12.59, 0.13], [5.77, 0.72, 4.51], [5.93, 5.4, 10.04], [5.14, 2.76, 12.23], [1.7, 8.84, 1.19], [8.12, 12.45, 13.95], [2.61, 14.04, 12.44], [14.25, 0.54, 0.58], [6.21, 12.37, 4.97], [7.56, 1.81, 0.79], [5.27, 5.11, 0.97], [12.7, 6.32, 6.16]], "Sn": [[3.45, 10.01, 6.97], [11.55, 3.27, 6.27], [3.34, 13.88, 8.52], [12.17, 6.95, 12.23], [4.36, 6.84, 13.52], [1.61, 10.84, 11.15], [4.07, 4.48, 6.36], [8.82, 14.18, 7.85], [8.8, 8.55, 14.19], [7.04, 9.43, 9.07], [11.42, 10.18, 10.17], [12.95, 13.84, 6.73]], "Te": [[5.35, 7.09, 8.13], [10.61, 12.19, 5.98], [14.24, 11.88, 4.39], [5.77, 3.53, 4.2], [3.72, 11.32, 4.2], [9.83, 7.74, 10.19], [1.09, 1.65, 9.05], [0.47, 6.79, 14.3], [13.0, 8.98, 6.59], [11.25, 1.42, 8.45], [12.59, 8.91, 2.32], [8.3, 1.34, 5.38], [11.45, 9.86, 13.17], [9.0, 4.76, 7.64], [10.46, 6.27, 4.37], [14.24, 8.57, 10.21], [13.24, 12.97, 10.7], [13.94, 3.17, 0.65], [7.18, 6.67, 1.99], [4.43, 7.68, 4.76], [12.88, 4.44, 10.58], [10.34, 1.49, 12.31], [6.73, 7.11, 11.96], [0.27, 5.87, 4.0], [12.2, 13.26, 1.49], [8.41, 8.86, 6.45], [1.26, 5.82, 7.76], [9.09, 12.11, 10.32], [0.54, 10.98, 0.18], [1.89, 2.7, 5.34], [4.97, 2.5, 8.45], [1.39, 11.76, 8.31], [5.97, 11.96, 7.64], [9.29, 10.14, 2.4], [4.14, 9.38, 10.72], [9.78, 2.68, 1.86], [12.85, 1.29, 4.3], [10.21, 5.71, 14.13]]}}, "density": {"method": "The volume that VASP's r²SCAN+rVV10 gave after the learned potential's quench.", "known_error": "It was about 4% under the measured density in 32 chalcogenide glasses and films.", "g_per_cm3": 5.58}, "thermal_conductivity": {"method": "Calculated by the harmonic theory of Allen and Feldman, in r²SCAN+rVV10 without spin, by our plane-wave PAW DFT code. That relaxed the cell's atoms again at its volume, to 0.003 eV/Å, and found its force constants by perturbation theory, at 300 eV and Γ. They were interpolated to 4×4×4 wavevectors. The long-ranged forces of the Born charges are left out in this cell, where the filled and empty levels at that k-point, which may be a defect's, lie within 0.5 eV, and the levels there are smeared by 0.05 eV. A mode's diffusivity sums its couplings to the others by the heat flux, and we gave that sum's delta function a Gaussian's standard deviation of 0.35 meV, which is four spacings of the lower half of the modes. The modes have Bose–Einstein statistics, and the structure is frozen at every temperature. Anharmonicity, the long free paths of sound waves, any electrons' heat and a film's interfaces are left out.", "known_error": "It usually reads low, and it failed its check on changes. For about 35 chalcogenide glasses and films at room temperature, it gave a median of about 0.75 of the measured value, and 0.6 to 1.15 for eight in ten. Most bulk selenides read about 0.7, as did Ge₂Sb₂Te₅, the best-measured film, while one laboratory's films and two Te-rich glasses mostly read high. It followed the changes among bulk Ge–Ga–Se glasses, but among like tellurides it did worse than assuming none. Other temperatures are unchecked, and many such glasses soften or crystallise below 600 K.", "at_300_k_w_per_m_k": 0.171, "along_x_y_and_z_at_300_k_w_per_m_k": [0.169, 0.172, 0.173], "by_temperature_w_per_m_k": {"100 K": 0.157, "150 K": 0.165, "200 K": 0.169, "250 K": 0.17, "300 K": 0.171, "400 K": 0.172, "500 K": 0.173, "600 K": 0.173}}, "run_times": ["r²SCAN+rVV10 relaxation, perturbation theory and Allen–Feldman sums in our DFT code (100 atoms): 907 s on 16 vCPUs (AMD EPYC)."]}